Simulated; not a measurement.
{"formula": "TiO(SO4)", "space_group": "Pnma", "property": "point defect", "of": {"defect": "O vacancy", "site": ["O", "4a", 0, 0, 0]}, "method": {"name": "r²SCAN supercell at one k-point, searched from several starting structures in PBEsol, corrected for its size, and set against HSE06's band edges", "program": "VASP 6.6.1, with our DFT code for the band edges and the permittivity, and pydefect 0.10.1 for the correction", "known_error": "Seven anion vacancies' levels were 0.6 eV from measured ones on average; formation energies were 0.5 eV off for Schottky and Frenkel pairs, nearly all in halides, and a like calculation of neutral oxygen vacancies was 0.8 eV off."}, "notes": ["In such a compound of Ti, HSE06's gap may be too wide as well as too narrow, and the levels' depths err with it. The edges' error also passes into the formation energies of charged states, and of those with a shallow or localised carrier.", "The remaining notes are on the crystal's structure and ground state.", "A real form can lie above another if it is made at high pressure or temperature. DFT can also misrank two forms, as r²SCAN puts rutile above anatase, and hcp Co above bcc.", "The gap in r²SCAN is typically 20 to 30% too narrow, by our tests."], "caution": "Some of these results are doubtful; see the notes after them.", "values": {"host_band_gap_eV": 3.71, "stable_charges": [2, 1, 0], "further_charges_may_be_stable": true, "transition_levels": [{"charges": "+2/+1", "above_valence_band_eV": 2.62, "below_conduction_band_eV": 1.09, "kind": "electron localised at the defect"}, {"charges": "+1/0", "above_valence_band_eV": null, "below_conduction_band_eV": null}], "formation_energy_with_fermi_level_at_valence_band_top_eV": {"+2": -3.82, "+1": -1.2, "0": null}, "formation_energy_with_fermi_level_in_mid_gap_eV": -0.11, "growth_for_these_energies": {"favours_the_defect": "most", "chemical_potentials_from_elements_at_0_K_eV": {"O": -1.84}, "in_equilibrium_with": ["elemental S", "solid TiO₂ from the Materials Project"]}, "opposite_growth": {"chemical_potentials_from_elements_at_0_K_eV": {"O": -1.1}, "in_equilibrium_with": ["O₂ gas at 1000 K and 1 bar"], "adds_to_formation_energy_eV": 0.74}, "unpaired_electrons": {"+2": 0, "+1": 1}, "capture_of_a_carrier": {"charge_before": 1, "captures": "hole", "zero_phonon_line_eV": 2.61, "relaxation_energy_eV": 1.08, "mean_phonon_energy_meV": 109, "huang_rhys_factor": 9.8, "classical_barrier_to_nonradiative_capture_eV": 0.55, "emission_peak_if_radiative_eV": 1.54, "emission_width_at_300_K_eV": 0.82}}, "structure": {"cell": {"a": 11.115, "b": 5.254, "c": 6.585}, "sites": [["Ti", "4c", 0.0563, 0.25, 0.1564], ["S", "4c", 0.3449, 0.25, 0.9768], ["O", "4a", 0, 0, 0], ["O", "4c", 0.2146, 0.25, 0.0205], ["O", "4c", 0.4081, 0.25, 0.1741], ["O", "8d", 0.1257, 0.5189, 0.3641]], "relaxed_in": "r²SCAN", "starting_structure": "a measured one from the Crystallography Open Database"}, "ground_state": {"method": "r²SCAN", "program": "our DFT code", "energy_above_hull_meV_per_atom": 6, "magnetic_order": "none"}, "notes_on_the_results": {"notes": ["The perfect crystal gains by a distortion that a defect or a carrier set off in another calculation, so it is probably unstable at 0 K, and these numbers are for the undistorted form.", "Charges from +2 to 0 were calculated, in a supercell of 112 atoms whose images lie 12.4 Å apart. There, at one mean-value k-point, away from Γ, VASP relaxed seven defect structures with PBEsol, and then, with r²SCAN, the best at each charge that the defect held. A relaxation stops, often at its first step in the second functional, once it is predicted to gain under 4 meV more in the first or 8 meV in the second, and that gain is counted. One that runs out of steps may have up to 50 meV left. The size correction (after Kumagai and Oba) uses a static permittivity taken as 13 to 159 by axis. In our DFT code's perturbation theory with r²SCAN a polar vibration is imaginary, at 80i cm⁻¹, so the crystal has no static permittivity of its own, and that vibration is taken as real and very soft. Of three sites it is on the one that is lowest at a charge of +2, by 1.97 and 2.01 eV in PBEsol. Its other charges were started only there, and on another site its levels may differ. Of the four sites that O has, only three were calculated.", "Aligned by the mean electrostatic potential, HSE06's valence-band top lies 0.69 eV below r²SCAN's, and its conduction-band bottom 0.44 eV above r²SCAN's, whose gap is 2.57 eV with the supercell's settings. Unless it is said below, a deep level stays put while those edges move, so its depth changes by that edge's shift.", "At the level (+2/+1) the electron is localised on a single Ti (one with 5 O neighbours). Its energy is taken from the orbital that it fills, in the distorted cell with that orbital empty, since r²SCAN would spread it out, and moves with the conduction-band bottom from r²SCAN to HSE06. The level (+1/0) isn't given: a further electron may well be held like the one before it, but this method can't show how deeply. It isn't known whether the defect can turn negative.", "At a charge of +2, its 2 nearest Ti (at first 1.78 Å away) move about 0.4 Å outwards. At a charge of +1 the defect has the localised electron. 87% of its orbital is on one Ti. The Ti's 5 bonds to O, of 1.75 to 2.05 Å, lengthen by between 0.02 and 0.12 Å.", "At a charge of +1 the defect can capture a hole from the valence-band top, which frees 2.61 eV. The atoms then move, by 1.8 amu^½ Å in mass-weighted distance, and give 1.08 eV to phonons, so the emission peaks at 1.54 eV. Of that relaxation, 0.42 eV is the correction for the cell's size, mostly for the ions' polarisation beyond it. The motion and its forces are only those within the cell. By the forces that set off that motion, the phonons' mean energy is 109 meV, and so the Huang–Rhys factor is 9.8. That makes the band 0.81 eV wide at half its height in the cold, and 0.82 eV at 300 K. The two states' parabolas cross 0.55 eV up, which is the classical barrier to capture without light. Any error in HSE06's gap passes into these energies. Stiff modes rule the phonons' mean energy, so the Huang–Rhys factor is a lower bound. In our tests in GaN, this method's emission peaks were 0.15 to 0.9 eV too low.", "Whether the perfect crystal traps an electron as deeply isn't known.", "These numbers aren't settled, and are only for information. With the Fermi level at the valence-band top, the formation energy came out at 2.49 eV or less at a charge of 0. A bound isn't a run's energy, but that of the next charge with a weakly bound carrier added.", "O₂ is taken as no richer than at 1000 K and 1 bar, and all else is at 0 K. With the Fermi level less than 1.91 eV above the valence-band top its energy is below zero, so it would form until it had pushed the Fermi level back.", "The remaining notes are on the crystal's structure and ground state.", "Its volume ends 6% larger than in the measured structure from which it began, which is beyond the usual error.", "The crystal lies 6 meV per atom above another structure of this formula, one from the Materials Project in space group C2/c."]}, "run_times": {"this_property": ["Our DFT code, r²SCAN single point (28 atoms, 24 k-points): 16 s on 4 vCPUs (AMD EPYC).", "Our DFT code, HSE06 single point with band energies (28 atoms, 30 k-points, bands at 2 k-points): 2.9 min on 16 vCPUs (AMD EPYC).", "Our DFT code, r²SCAN single point with band energies (28 atoms, 64 k-points, bands at 4 k-points): 25 s on 4 vCPUs (AMD EPYC).", "Our DFT code, r²SCAN DFPT Γ-point phonons, permittivity and Born charges with their ground state (28 atoms, 48 k-points, further k-points of its own for the field's response): 1.9 min on 16 vCPUs (AMD EPYC).", "pydefect, finite-size charge corrections, 9 runs: 2 to 4 s each on 4 vCPUs, summing to 29 s.", "Its runs, timed or not, include those on the perfect crystal, and any on an element, but not those behind its hull of competing phases."]}}